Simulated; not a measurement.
{"material": "amorphous Hf₇₅Si₁₇La₈ oxide", "family": "amorphous high-κ oxides", "design": {"base": "Hf", "second": "La", "second_percent": 8, "third": "Si", "third_percent": 17, "fourth": null, "fourth_percent": 0, "nitrogen": 0}, "nominal_atomic_percent": {"Hf": 25.34, "La": 2.7, "O": 66.22, "Si": 5.74}, "method": "One cell of this glass, which learned potentials quenched from the melt and DFT then relaxed. One cell's values scatter about the glass's. Springs kept the hot anions from pairing. So fast a quench leaves more disorder than a real glass has, and the composition may really crystallise or unmix. VASP then calculated the cells in r²SCAN+rVV10 at one k-point, without spin. A cell counts as relaxed if no force is over 0.15 eV/Å. A learned potential proposes how the ions follow a strain or a field, and directions in which it slides are pinned. That can leave one cell's modulus a fifth too high. The moduli are Voigt's averages, an upper bound. Neighbours are counted within 1.32 times the cation's usual distance to its three nearest anions, and their means are over the cations. The mean bond length averages each kind of bond's median. The formation energy is from the elements' crystals and molecules, whose runs had their own cutoff and k-meshes, with no correction. The electrons' responses are plain r²SCAN's. The spectrum is of independent electrons on a finer mesh, with the empty bands raised by HSE06's shift. Tauc's line is fitted where α is 30,000 to 200,000 per cm, and no gap is given where it ends well below the cells' lowest transitions. The index is at 633 nm, from ε∞ in a finite field, with that spectrum's dispersion.", "check_against_measurements": {"summary": "Against measurements on dense films and bulk glasses of oxides and oxynitrides, this method's mean error, and its root-mean-square error in a change, were: density 1% low and 5% (45 cases); Young's modulus 18% low and 21% (29 cases); index 1% high and 3% (34 cases); dielectric constant κ 3% low and 37% (76 cases); Tauc gap 13% low and 23% (31 cases, and 1 with no value). Over amorphous materials of all sorts, they were 1% high and 2% for 50 bond lengths, and 1% high and 13% for 53 coordination numbers. No formation energy or thermal conductivity was compared.", "properties": {"density": {"bar": "met", "least_change_taken_as_resolved": "12%"}, "Young's modulus": {"bar": "missed, with an error in a change of 21% (23% among films), against a bar of 11% and 64% for predicting no change", "least_change_taken_as_resolved": "26%"}, "refractive index": {"bar": "missed, with an error in a change of 4.1% among films, against a bar of 3.5% and 19% for predicting no change", "least_change_taken_as_resolved": "7%"}, "dielectric constant κ": {"bar": "missed, with an error in a change of 37% (45% among films), against a bar of 15% and 90% for predicting no change", "least_change_taken_as_resolved": "57%"}, "Tauc gap": {"bar": "missed, with an error in a change of 23%, against a bar of 9% and 39% for predicting no change", "least_change_taken_as_resolved": "26%"}, "mean bond length": {"bar": "missed, with an error in a change of 2.7% among films, against a bar of 2% and 22% for predicting no change", "least_change_taken_as_resolved": "4%"}, "mean coordination number": {"bar": "missed, with an error in a change of 13% (15% among films), against a bar of 10% and 69% for predicting no change", "least_change_taken_as_resolved": "17%"}}}, "atoms_in_the_cell": {"Hf": 25, "La": 4, "O": 66, "Si": 5}, "density_g_per_cm3": 8.184, "youngs_modulus_gpa": 129.271, "mean_coordination": 6.235, "mean_bond_length_angstrom": 2.117, "formation_energy_ev_per_atom": -3.64, "static_dielectric_constant": 18.111, "refractive_index": 2.019, "tauc_gap_ev": 5.754, "bulk_modulus_gpa": 115.386, "shear_modulus_gpa": 49.217, "electronic_dielectric_constant": 3.968, "hse06_gap_between_levels_at_gamma_ev": 5.722, "failures": [], "structure_from_the_learned_potential": {"cubic_cell_side_angstrom": 10.827, "positions_angstrom": {"Hf": [[3.184, 2.338, 6.995], [6.852, 1.126, 0.742], [4.688, 9.845, 2.021], [4.041, 6.768, 10.553], [9.313, 10.331, 9.942], [8.617, 3.817, 7.477], [1.085, 5.107, 6.962], [5.757, 4.718, 5.505], [6.544, 8.833, 10.525], [5.796, 7.752, 7.548], [0.765, 2.019, 9.837], [3.364, 10.174, 9.105], [6.167, 6.569, 2.323], [8.704, 6.723, 5.365], [0.086, 5.626, 2.454], [5.267, 1.776, 4.036], [8.521, 9.003, 2.534], [3.349, 7.327, 5.039], [9.959, 1.531, 2.455], [0.371, 2.208, 5.433], [2.193, 10.772, 3.924], [8.263, 4.009, 3.502], [8.443, 3.93, 0.222], [1.323, 9.861, 0.703], [5.825, 9.436, 4.828]], "La": [[4.052, 3.405, 0.959], [6.325, 0.767, 7.729], [9.522, 7.026, 8.887], [8.806, 10.343, 5.657]], "O": [[9.24, 10.704, 3.377], [0.863, 1.469, 3.532], [4.263, 10.683, 4.016], [7.845, 4.509, 5.779], [3.524, 2.806, 3.407], [2.832, 10.61, 1.978], [10.668, 8.934, 10.54], [10.078, 6.076, 6.808], [2.833, 8.791, 10.504], [1.749, 3.809, 5.259], [4.829, 8.017, 3.512], [3.154, 4.378, 7.441], [5.756, 4.616, 7.604], [10.532, 5.536, 0.387], [4.861, 2.769, 5.855], [9.777, 2.747, 10.111], [7.624, 5.045, 1.773], [6.52, 9.999, 2.782], [1.68, 3.637, 10.706], [7.698, 8.436, 4.383], [4.078, 1.16, 8.302], [6.328, 3.445, 3.836], [1.426, 6.885, 3.505], [4.36, 8.814, 6.111], [9.465, 2.419, 4.394], [3.997, 6.698, 8.407], [10.681, 0.49, 8.768], [10.426, 3.567, 6.724], [1.922, 8.952, 4.694], [7.557, 0.585, 9.666], [5.22, 9.389, 8.793], [6.962, 5.94, 4.1], [5.241, 1.508, 1.974], [1.933, 9.902, 7.783], [8.425, 4.87, 9.239], [8.066, 2.154, 1.998], [4.773, 5.555, 1.364], [5.383, 10.505, 0.23], [8.236, 10.231, 0.88], [1.995, 6.623, 6.25], [6.783, 9.436, 6.685], [4.262, 4.71, 9.846], [2.402, 1.227, 5.566], [9.688, 5.4, 4.053], [10.055, 9.211, 7.656], [8.153, 1.974, 7.255], [1.765, 4.479, 2.67], [1.461, 2.445, 7.996], [7.666, 7.029, 7.062], [5.098, 6.55, 6.001], [2.214, 6.168, 0.294], [7.461, 7.739, 1.308], [0.103, 0.345, 6.204], [4.985, 8.073, 1.009], [6.67, 2.949, 10.754], [9.913, 3.708, 2.088], [6.071, 7.124, 9.636], [10.19, 8.273, 4.941], [0.847, 5.49, 8.916], [2.204, 0.54, 10.31], [6.511, 0.578, 5.132], [3.824, 5.234, 4.357], [0.737, 9.554, 2.703], [10.069, 7.609, 2.546], [10.759, 0.675, 0.701], [8.145, 8.815, 9.364]], "Si": [[4.358, 5.085, 8.279], [1.133, 5.173, 10.479], [0.401, 10.308, 7.581], [0.526, 8.245, 3.755], [2.711, 4.118, 3.917]]}}, "structure_relaxed_by_dft": {"cubic_cell_side_angstrom": 10.803, "positions_angstrom": {"Hf": [[3.187, 2.366, 7.094], [6.606, 1.142, 0.913], [4.513, 9.646, 1.886], [3.835, 6.805, 10.591], [9.214, 0.086, 10.184], [8.606, 3.939, 7.301], [1.0, 5.21, 6.891], [5.573, 4.524, 5.522], [6.634, 9.06, 10.131], [5.869, 7.778, 7.307], [0.867, 1.949, 9.968], [3.569, 10.329, 9.312], [6.407, 6.7, 2.043], [8.716, 6.664, 4.913], [0.007, 5.437, 2.46], [5.506, 1.705, 3.788], [9.091, 8.962, 2.219], [3.472, 7.206, 4.902], [9.655, 1.401, 2.654], [0.231, 2.106, 5.581], [2.341, 0.205, 4.051], [8.001, 3.945, 3.427], [8.56, 3.919, 0.099], [1.221, 9.913, 0.734], [5.967, 9.503, 4.596]], "La": [[3.758, 3.637, 1.199], [6.346, 0.889, 7.468], [9.244, 7.174, 8.678], [8.974, 9.856, 5.81]], "O": [[9.34, 10.475, 3.604], [0.71, 1.34, 3.668], [4.314, 10.75, 4.029], [7.627, 4.388, 5.598], [3.35, 2.493, 3.637], [2.66, 10.375, 2.107], [10.14, 9.173, 0.338], [9.919, 5.919, 6.641], [2.762, 8.793, 10.583], [1.643, 3.73, 5.372], [4.87, 8.044, 3.249], [3.17, 4.43, 7.444], [5.754, 4.491, 7.671], [10.384, 5.384, 0.362], [4.92, 2.557, 5.871], [9.63, 2.263, 10.083], [7.593, 5.097, 1.535], [6.211, 10.419, 2.56], [1.555, 3.708, 10.655], [7.713, 8.478, 4.058], [4.201, 1.272, 8.385], [5.945, 3.68, 3.697], [1.427, 6.771, 3.412], [4.517, 8.699, 5.832], [9.362, 2.406, 4.492], [4.251, 6.721, 8.519], [0.189, 0.042, 9.157], [10.485, 3.506, 6.916], [2.053, 9.011, 4.571], [7.184, 0.401, 9.855], [5.221, 9.364, 8.615], [7.062, 5.977, 3.836], [4.911, 1.784, 1.791], [2.237, 9.968, 7.871], [8.551, 4.821, 9.1], [7.507, 2.026, 2.694], [4.738, 5.762, 1.388], [5.094, 10.524, 0.137], [8.473, 0.169, 1.257], [2.039, 6.65, 6.109], [6.772, 9.496, 6.548], [4.134, 4.74, 9.915], [2.277, 1.202, 5.781], [9.715, 5.036, 4.066], [10.577, 8.798, 7.51], [8.2, 2.059, 7.445], [1.722, 4.253, 2.719], [1.525, 2.316, 8.16], [7.748, 7.203, 6.607], [5.054, 6.392, 5.974], [2.044, 6.176, 0.422], [7.541, 8.187, 1.089], [0.019, 0.347, 6.574], [5.158, 8.066, 0.624], [6.898, 2.897, 0.052], [9.602, 3.48, 1.97], [6.792, 7.345, 9.122], [10.297, 8.086, 4.826], [0.839, 5.663, 8.857], [2.367, 0.68, 10.5], [6.682, 0.596, 5.023], [3.708, 5.051, 4.37], [0.474, 9.118, 2.546], [9.598, 7.051, 2.554], [0.143, 0.849, 0.968], [8.443, 9.327, 9.14]], "Si": [[4.396, 5.067, 8.347], [1.018, 5.232, 10.399], [0.645, 10.12, 7.734], [0.799, 8.195, 3.862], [2.602, 3.887, 4.036]]}}, "run_times": ["melt and quench on the learned potential PET-MAD-S 1.6 (with VASP's single points, to correct its pressure), 6 runs (98 to 100 atoms): 8,262 to 12,620 s each on 4 vCPUs (AMD EPYC).", "r²SCAN+rVV10 relaxation in VASP, 6 runs (98 to 100 atoms): 556 to 9,667 s each on 16 vCPUs (AMD EPYC).", "r²SCAN response to a field in VASP, 4 runs (98 to 100 atoms): 1,251 to 2,373 s each on 16 vCPUs (AMD EPYC, Intel Xeon).", "r²SCAN+rVV10 force constants in VASP, 4 runs (98 to 100 atoms): 762 to 912 s each on 16 vCPUs (AMD EPYC).", "r²SCAN+rVV10 elastic constants in VASP, 6 runs (98 to 100 atoms): 987 to 1,738 s each on 16 vCPUs (AMD EPYC, Intel Xeon).", "HSE06 levels in VASP, 4 runs (98 to 100 atoms): 201 to 337 s each on 16 vCPUs (AMD EPYC, Intel Xeon).", "r²SCAN optical spectrum in VASP, 4 runs (98 to 100 atoms): 636 to 1,191 s each on 16 vCPUs (AMD EPYC, Intel Xeon)."]}